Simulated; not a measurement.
{"formula": "Ce15B8N25", "space_group": "R-3c", "property": "a calculation that gave no result", "of": "relaxed structure and ground state", "method": {"name": "r²SCAN-L", "program": "VASP 6.6.1", "in_general": "The crystal is relaxed with density functional theory in VASP, a plane-wave PAW code, using r²SCAN-L, a meta-GGA functional that takes the density's Laplacian in place of the orbitals' kinetic energy, with spin. DFT starts from a learned potential's guess (PET-MAD or PET-OMat) where that lies near the starting structure, and from the starting structure too where the guess goes far. A few collinear magnetic orders are tried wherever a moment survives, and the relaxation keeps the starting symmetry unless such an order lowers it. All this is at 0 K, for perfectly ordered crystals, without zero-point energy, spin–orbit coupling, a Hubbard U or long-range dispersion forces. VASP gives the energies, forces and stresses, and our own optimiser moves the atoms and the cell, with the stress corrected for the finite cutoff. With moments it converges badly in VASP at these settings. In our tests on 16 small magnets a tenth of its runs failed, and only four crystals had a result after four or more hours on 16 CPUs. Four elements that it doesn't take here converged in it to energies that seem too low by over 0.1 eV per atom, and a compound could do the same."}, "notes": ["Its times may leave out other runs that it had begun."], "structure": {"relaxed_in": null, "starting_structure": "a measured one from the Crystallography Open Database", "before_relaxation": {"space_group": "R-3c", "cell": {"a": 14.5, "c": 21.155}, "sites": [["Ce", "18e", 0.1494, 0, 0.25], ["Ce", "36f", 0.0018, 0.2597, 0.8373], ["Ce", "36f", 0.0161, 0.158, 0.0719], ["B", "12c", 0, 0, 0.165], ["B", "36f", 0.029, 0.469, 0.626], ["N", "6b", 0, 0, 0], ["N", "36f", 0.003, 0.207, 0.957], ["N", "36f", 0.0077, 0.4833, 0.4203], ["N", "36f", 0.0147, 0.1063, 0.8333], ["N", "36f", 0.044, 0.453, 0.821]]}}, "notes_on_the_results": {"notes": ["It was stopped before it finished."]}, "run_times": {"this_calculation": ["The learned potential PET-MAD, first guess at the structure, which DFT may not use (96 atoms): 20 s on 4 vCPUs (AMD EPYC).", "VASP, r²SCAN-L single point, unfinished (96 atoms, 4 k-points, spin-polarised, light settings): 6.0 h on 16 vCPUs (AMD EPYC).", "Together these used 96 vCPU-hours."]}}